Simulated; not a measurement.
{"material": "amorphous SiO₂/largely crystalline HfO₂ with an oxide layer of 50% Nb and 50% Ta", "family": "dipole layers between amorphous silica and largely crystalline hafnia", "design": {"dopant": "Nb", "codopant": "Ta", "share": 50}, "added_cations_1e14_per_cm2": {"Nb": 3.63, "Ta": 3.63}, "method": "Learned potentials made this structure. NEP89 quenched the two films, and PET-MAD relaxed them, and then, with every mass set to 25 u, melted the middle of the stack at 5000 K, held it at 3200 K for 4.5 ps, cooled it to 1400 K in 9 ps and then to 100 K, and relaxed it. r²SCAN at 500 eV (PAW, Γ point, dipole correction) then relaxed it for up to 12 steps, towards 0.12 eV/Å. Atoms tagged 0 stayed where the potentials put them, and those tagged 2 moved as one body. The undoped stacks' and crystalline oxides' values were calculated beforehand in the DFT code, with the same PAW files. A threshold shift is the vacuum step of a blank, which is the same stack with a layer of HfO₂, less this stack's.", "check_against_measurements": "This method missed its check: for six elements, differences between mean shifts were 0.32 V off, where 0.25 was allowed and predicting no change gives 0.44. That supports a large change's direction, and not its size. The other quantities are unchecked. No measured shift was compared for Nb.", "limits": "There is no silicon channel, gate metal or fixed charge, and the layer was put at the interface by hand. The potentials have no explicit long-range electrostatics. PET-MAD's energies favour large dipoles more than r²SCAN's do, so it probably exaggerates differences between layers. The slab's free faces can set its gap. The melt's height is fixed by an assumed volume for each oxide, which the added thickness mostly repeats.", "note": "This is one small glass. Its step scatters from glass to glass by 0.6 to 1.2 V, depending on the layer, so only the mean of many is a prediction. A state's shares are as the DFT code divides it among the atoms, and another division would give other shares.", "zero_of_the_shifts": "The blank only adds HfO₂ to HfO₂, which should shift nothing, yet its vacuum step lies 0.26 ± 0.05 V from that of the stack with no layer, for an unknown cause. So the zero of these shifts is unsure by about that much, and those from the blank were mostly more negative than the measured ones. This layer's mean shift is negative from the blank and positive from the stack with no layer, so the calculation doesn't show which way it moves a threshold.", "threshold_shift_of_all_cells_V": {"mean": -0.201, "standard_error": 0.067, "cells": 128, "mean_from_the_stack_with_no_layer": 0.063}, "r2SCAN": {"vacuum_step_hafnia_less_silica_eV": -1.164, "slab_gap_eV": 3.297, "highest_filled_state_shares": {"O": 0.95, "Si": 0.03, "Hf": 0.0, "Nb": 0.01, "Ta": 0.01}, "lowest_empty_state_shares": {"O": 0.33, "Si": 0.0, "Hf": 0.03, "Nb": 0.56, "Ta": 0.08}, "threshold_shift_V": -0.421, "largest_force_left_eV_per_angstrom": 0.118, "dopants": {"Nb": {"effective_coordination_number": 5.02, "oxygen_bond_angstrom": 1.937, "share_of_its_oxygens_on_Si": 0.19, "share_of_its_oxygens_on_Hf": 0.43}, "Ta": {"effective_coordination_number": 4.5, "oxygen_bond_angstrom": 1.903, "share_of_its_oxygens_on_Si": 0.22, "share_of_its_oxygens_on_Hf": 0.33}}, "Si_O_Si_bridges": 44, "oxygens_on_one_Si": 8, "O_O_bonds": 0}, "structure_from_the_learned_potentials": {"cell_angstrom": [10.5, 10.5, 30.0], "elements": "O O Si O O O O Si O O O Si O O O Si O Si Si O O O O O O O Si O Si Si O O O Si O O Si O Si O Si O O O O Si O O Si O Si O O O O Si O O Si O O Si Si O O Si Si O Si Si O O O Hf O Hf O Hf Hf Hf Hf Hf O O O O O Hf O O O O O O O Hf O Hf O Hf O Hf O O Hf O Hf O Hf O O O Hf O O O O Hf O O O O O Hf O Hf Hf O O O Hf O Hf O O O O Hf O Hf O O O O Nb O O Ta O O O O O O O Nb Nb Ta O O Ta O O Nb O O O O Ta O O O", "tags": "0111011001111001111101001101100101010000011001100000110001111011000011011112221212222212111212112221222111221211112221221212112112111111222221211111111111111111111111111111", "positions_angstrom": [[8.967, 6.445, 8.379], [9.393, 0.164, 12.752], [1.302, 3.53, 12.269], [4.883, 6.879, 9.939], [9.405, 0.626, 8.265], [9.246, 7.009, 12.212], [9.385, 4.819, 10.512], [9.169, 3.607, 6.51], [5.308, 5.463, 5.552], [10.206, 0.403, 16.952], [6.204, 7.455, 12.281], [7.614, 6.78, 11.86], [3.991, 8.7, 11.836], [7.286, 8.563, 8.143], [1.901, 3.538, 7.792], [0.212, 0.694, 11.973], [7.431, 0.713, 9.936], [2.051, 4.348, 9.224], [8.946, 0.136, 9.681], [2.65, 9.47, 9.858], [4.008, 9.13, 7.632], [3.655, 4.69, 9.33], [6.119, 5.39, 7.984], [0.86, 5.498, 9.052], [5.871, 9.342, 10.37], [6.938, 0.891, 13.67], [3.455, 10.267, 8.627], [7.78, 5.204, 12.388], [2.45, 9.044, 11.445], [6.698, 5.622, 6.432], [3.082, 10.198, 5.47], [10.141, 0.817, 10.496], [2.336, 0.606, 7.804], [8.474, 0.53, 14.023], [7.866, 4.524, 6.085], [0.488, 2.166, 12.497], [9.377, 0.523, 6.638], [7.292, 7.122, 6.076], [1.704, 3.716, 6.19], [3.676, 7.601, 5.336], [1.979, 0.696, 6.209], [1.551, 10.27, 12.062], [2.203, 5.013, 16.038], [3.804, 6.419, 7.516], [4.608, 0.813, 9.15], [2.393, 7.194, 13.726], [5.454, 1.312, 11.587], [8.884, 2.026, 6.186], [8.414, 7.812, 9.054], [9.402, 3.874, 8.095], [4.685, 5.792, 8.707], [0.396, 0.261, 6.061], [1.74, 3.655, 10.686], [2.473, 3.368, 13.366], [2.661, 4.949, 5.627], [9.754, 5.168, 9.0], [0.123, 4.007, 5.828], [0.239, 4.725, 12.712], [5.483, 1.534, 13.207], [3.457, 8.274, 14.377], [7.577, 7.116, 10.274], [7.172, 8.71, 6.509], [9.416, 5.353, 12.044], [1.193, 7.376, 14.913], [8.358, 9.813, 6.14], [4.127, 9.036, 6.015], [3.829, 6.07, 5.933], [2.122, 2.226, 5.633], [5.242, 8.023, 11.057], [5.837, 0.452, 10.256], [5.762, 9.239, 5.843], [9.253, 9.016, 9.718], [7.259, 1.655, 20.702], [7.296, 3.116, 19.252], [0.265, 1.617, 20.746], [3.806, 9.392, 23.129], [0.304, 5.511, 24.609], [2.053, 1.556, 24.232], [3.881, 8.513, 19.107], [7.301, 4.148, 23.139], [5.536, 5.723, 20.499], [2.054, 6.808, 24.237], [9.044, 5.558, 22.657], [7.306, 7.956, 24.664], [9.042, 0.308, 22.646], [0.304, 7.954, 24.66], [2.017, 9.341, 19.066], [0.303, 4.145, 23.134], [7.303, 9.659, 21.022], [3.825, 7.45, 17.266], [5.503, 2.27, 18.853], [5.556, 8.278, 22.848], [4.221, 4.805, 18.303], [2.052, 5.557, 22.654], [7.32, 6.888, 20.867], [0.265, 8.301, 19.302], [7.301, 2.703, 24.661], [7.303, 9.394, 23.129], [9.05, 3.032, 22.845], [9.065, 5.764, 20.627], [9.053, 8.278, 22.845], [0.302, 9.393, 23.13], [7.298, 0.261, 24.603], [0.273, 6.896, 20.738], [7.343, 8.388, 19.444], [0.321, 9.62, 20.987], [9.049, 1.558, 24.231], [5.552, 3.032, 22.848], [2.018, 0.459, 20.441], [5.555, 5.56, 22.655], [3.661, 1.72, 20.418], [3.596, 2.892, 16.281], [0.332, 3.012, 19.285], [8.961, 1.849, 18.859], [3.805, 0.258, 24.602], [2.055, 3.029, 22.842], [0.304, 2.701, 24.654], [9.022, 0.486, 20.555], [5.551, 0.309, 22.644], [3.804, 7.953, 24.659], [7.202, 4.315, 20.983], [2.054, 8.278, 22.845], [2.043, 4.06, 19.145], [5.555, 6.807, 24.242], [3.589, 7.005, 20.385], [3.518, 2.819, 18.37], [5.551, 1.554, 24.232], [5.134, 3.012, 13.792], [3.883, 4.559, 21.04], [0.295, 0.261, 24.602], [5.403, 0.749, 20.557], [7.277, 1.078, 16.819], [2.1, 5.587, 20.472], [9.094, 9.497, 19.189], [4.891, 5.259, 15.608], [0.292, 4.364, 20.997], [7.3, 5.511, 24.619], [9.052, 6.809, 24.241], [3.8, 2.701, 24.661], [3.804, 4.145, 23.136], [2.05, 0.306, 22.649], [9.135, 4.408, 19.11], [3.803, 5.511, 24.611], [3.846, 9.717, 20.922], [8.336, 5.483, 17.446], [0.229, 8.251, 17.13], [8.874, 6.932, 18.813], [3.75, 9.933, 15.143], [3.084, 5.763, 13.709], [5.624, 7.267, 19.012], [1.8, 7.749, 12.274], [7.022, 6.374, 16.571], [7.899, 3.611, 17.057], [4.225, 0.65, 13.813], [5.6, 9.86, 19.023], [9.129, 2.067, 16.716], [3.676, 4.017, 14.728], [5.129, 6.047, 17.273], [9.942, 5.676, 16.467], [1.461, 6.577, 18.535], [1.195, 6.355, 16.626], [1.83, 1.616, 18.706], [0.048, 3.083, 17.178], [6.155, 10.148, 16.975], [9.094, 1.814, 14.835], [8.897, 9.702, 14.932], [1.759, 10.179, 15.213], [7.259, 8.79, 17.417], [0.099, 9.552, 15.816], [4.076, 10.379, 16.997], [5.672, 9.52, 15.288], [6.601, 5.058, 18.698]]}, "structure_after_r2SCAN": {"cell_angstrom": [10.5, 10.5, 30.0], "elements": "O O Si O O O O Si O O O Si O O O Si O Si Si O O O O O O O Si O Si Si O O O Si O O Si O Si O Si O O O O Si O O Si O Si O O O O Si O O Si O O Si Si O O Si Si O Si Si O O O Hf O Hf O Hf Hf Hf Hf Hf O O O O O Hf O O O O O O O Hf O Hf O Hf O Hf O O Hf O Hf O Hf O O O Hf O O O O Hf O O O O O Hf O Hf Hf O O O Hf O Hf O O O O Hf O Hf O O O O Nb O O Ta O O O O O O O Nb Nb Ta O O Ta O O Nb O O O O Ta O O O", "tags": "0111011001111001111101001101100101010000011001100000110001111011000011011112221212222212111212112221222111221211112221221212112112111111222221211111111111111111111111111111", "positions_angstrom": [[8.967, 6.445, 8.379], [9.38, 0.054, 12.67], [1.252, 3.468, 12.236], [4.882, 6.884, 9.93], [9.405, 0.626, 8.265], [9.215, 6.959, 12.24], [9.381, 4.806, 10.503], [9.169, 3.607, 6.51], [5.308, 5.463, 5.552], [10.154, 0.274, 16.823], [6.197, 7.447, 12.275], [7.59, 6.745, 11.852], [3.991, 8.714, 11.806], [7.286, 8.563, 8.143], [1.901, 3.538, 7.792], [0.208, 0.631, 11.939], [7.44, 0.706, 9.93], [2.043, 4.343, 9.222], [8.952, 0.129, 9.675], [2.639, 9.45, 9.822], [4.008, 9.13, 7.632], [3.642, 4.701, 9.338], [6.119, 5.39, 7.984], [0.86, 5.498, 9.052], [5.885, 9.34, 10.368], [6.895, 0.798, 13.571], [3.455, 10.267, 8.627], [7.739, 5.159, 12.347], [2.448, 9.004, 11.393], [6.698, 5.622, 6.432], [3.082, 10.198, 5.47], [10.164, 0.809, 10.462], [2.336, 0.606, 7.804], [8.423, 0.416, 13.917], [7.866, 4.524, 6.085], [0.454, 2.098, 12.486], [9.377, 0.523, 6.638], [7.292, 7.122, 6.076], [1.704, 3.716, 6.19], [3.676, 7.601, 5.336], [1.979, 0.696, 6.209], [1.542, 10.208, 12.036], [2.152, 4.913, 15.885], [3.804, 6.419, 7.516], [4.608, 0.813, 9.15], [2.366, 7.092, 13.601], [5.44, 1.334, 11.529], [8.884, 2.026, 6.186], [8.414, 7.812, 9.054], [9.402, 3.874, 8.095], [4.685, 5.792, 8.707], [0.396, 0.261, 6.061], [1.702, 3.618, 10.664], [2.446, 3.275, 13.301], [2.661, 4.949, 5.627], [9.754, 5.168, 9.0], [0.123, 4.007, 5.828], [0.185, 4.648, 12.712], [5.451, 1.483, 13.145], [3.419, 8.163, 14.27], [7.576, 7.116, 10.274], [7.172, 8.71, 6.509], [9.381, 5.309, 12.041], [1.147, 7.267, 14.759], [8.358, 9.813, 6.14], [4.127, 9.036, 6.015], [3.829, 6.07, 5.933], [2.122, 2.226, 5.633], [5.247, 8.024, 11.047], [5.844, 0.447, 10.233], [5.762, 9.239, 5.843], [9.257, 9.009, 9.719], [7.211, 1.551, 20.547], [7.238, 3.002, 19.086], [0.208, 1.505, 20.602], [3.734, 9.286, 22.966], [0.232, 5.405, 24.446], [1.981, 1.45, 24.07], [3.817, 8.409, 18.957], [7.229, 4.042, 22.976], [5.463, 5.597, 20.335], [1.982, 6.702, 24.074], [8.972, 5.452, 22.494], [7.234, 7.85, 24.501], [8.969, 0.202, 22.483], [0.231, 7.848, 24.497], [1.955, 9.232, 18.919], [0.231, 4.039, 22.972], [7.221, 9.561, 20.859], [3.767, 7.336, 17.119], [5.448, 2.167, 18.721], [5.484, 8.172, 22.685], [4.198, 4.729, 18.209], [1.98, 5.451, 22.491], [7.251, 6.782, 20.712], [0.202, 8.195, 19.148], [7.229, 2.597, 24.499], [7.231, 9.288, 22.966], [8.978, 2.926, 22.682], [8.993, 5.654, 20.466], [8.98, 8.172, 22.682], [0.23, 9.287, 22.968], [7.226, 0.155, 24.44], [0.195, 6.792, 20.585], [7.277, 8.271, 19.295], [0.257, 9.51, 20.825], [8.977, 1.451, 24.068], [5.48, 2.925, 22.685], [1.958, 0.348, 20.291], [5.483, 5.454, 22.493], [3.607, 1.603, 20.287], [3.559, 2.805, 16.2], [0.278, 2.902, 19.144], [8.918, 1.739, 18.722], [3.733, 0.152, 24.439], [1.983, 2.922, 22.68], [0.232, 2.595, 24.492], [8.965, 0.378, 20.397], [5.478, 0.202, 22.481], [3.732, 7.847, 24.497], [7.132, 4.203, 20.817], [1.982, 8.172, 22.682], [1.974, 3.973, 18.984], [5.483, 6.701, 24.079], [3.515, 6.896, 20.23], [3.466, 2.735, 18.27], [5.479, 1.448, 24.069], [5.134, 2.954, 13.745], [3.813, 4.44, 20.876], [0.223, 0.154, 24.439], [5.36, 0.636, 20.403], [7.257, 0.946, 16.718], [2.028, 5.491, 20.316], [9.024, 9.38, 19.042], [4.836, 5.186, 15.483], [0.222, 4.255, 20.834], [7.228, 5.405, 24.456], [8.98, 6.702, 24.078], [3.728, 2.594, 24.499], [3.732, 4.039, 22.973], [1.978, 0.2, 22.486], [9.08, 4.3, 18.95], [3.731, 5.404, 24.448], [3.791, 9.603, 20.762], [8.301, 5.367, 17.287], [0.176, 8.145, 16.98], [8.809, 6.818, 18.653], [3.689, 9.84, 15.003], [3.058, 5.666, 13.553], [5.552, 7.161, 18.874], [1.809, 7.663, 12.137], [6.983, 6.244, 16.408], [7.846, 3.485, 16.911], [4.179, 0.605, 13.716], [5.546, 9.744, 18.866], [9.088, 1.955, 16.584], [3.638, 3.93, 14.647], [5.1, 5.956, 17.15], [9.898, 5.572, 16.301], [1.399, 6.477, 18.388], [1.144, 6.258, 16.475], [1.787, 1.517, 18.571], [0.009, 2.97, 17.034], [6.105, 10.026, 16.82], [9.059, 1.702, 14.706], [8.799, 9.586, 14.825], [1.696, 10.082, 15.084], [7.176, 8.647, 17.259], [0.034, 9.443, 15.664], [4.022, 10.23, 16.859], [5.625, 9.442, 15.122], [6.572, 4.969, 18.537]]}, "run_times": ["melt and quench of 2 cells with the learned potential PET-MAD, 64 runs (172 atoms): 2,566 to 5,999 s each on 4 vCPUs (AMD EPYC, Intel Xeon).", "r²SCAN relaxation, 128 runs (172 atoms): 135 to 1,030 s each on 16 vCPUs (AMD EPYC, Intel Xeon).", "HSE06 single point, 4 runs (172 atoms): 442 to 1,088 s each on 16 vCPUs (AMD EPYC, Intel Xeon)."]}